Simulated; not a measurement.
{"formula": "Ta4V2C3S3", "space_group": "C2/c", "property": "magnetic ground state among collinear orders", "method": {"name": "r²SCAN", "program": "dft", "known_error": "On metals of V to Ni other than oxides and halides in our tests, it told rightly whether a magnet has a net moment or is an antiferromagnet in 82 of 96, made strong magnets' net moments 14% too large on average, and gave moments to 13 of 22 that have no magnetic order. Its competing phases and elements may have used any of our builds. Put on one zero, their energies agreed within 0.13 meV per atom in nine of ten, but about one magnetic run in fifty ended in another state."}, "notes": ["The moments are spins alone, and a site's is that within a sphere whose radius is about 0.4 of its atom's shortest bond.", "The values with spin–orbit coupling rest on a further run, with no atom moved and the spins started along c. All the others leave it out.", "Plain r²SCAN's moments in the antiferromagnetic metals that we tested were about right where the measured ones are large, but 1 to 2 μB too high where those are about 2 μB or less. Plain r²SCAN also gives moments, small or large, to many metals that have no magnetic order."], "caution": "Some of these results are doubtful; see the notes after them.", "values": {"magnetic_order": "antiferromagnetic", "kind_of_order_is_decided_in_this_method": true, "net_moment_μB_per_formula_unit": 0.0, "site_moments_μB": {"V": [1.19, -1.19]}, "with_spin_orbit": {"sizes_of_spin_moments_μB": {"V": 1.2}}, "without_it_on_the_same_k_points": {"sizes_of_spin_moments_μB": {"V": 1.2}}, "list_of_orders": [{"order": "the ground state's order (spins opposed in all of the V–V pairs at 2.71 Å, none at 3.63 Å and all at 4.32 Å)", "energy_meV_per_magnetic_atom": -23}, {"order": "spins opposed in none of the V–V pairs at 2.71 Å, none at 3.63 Å and all at 4.32 Å (0.8 μB on V)", "energy_meV_per_magnetic_atom": -3.7}, {"order": "spins opposed in half of the V–V pairs at 2.71 Å, half at 3.63 Å and half at 4.32 Å (0.7 to 1.2 μB on V)", "energy_meV_per_magnetic_atom": -0.7}, {"order": "spins opposed in all of the V–V pairs at 2.71 Å, none at 3.63 Å and none at 4.32 Å", "energy_meV_per_magnetic_atom": -0.5}, {"order": "parallel spins (0.8 μB on V)", "energy_meV_per_magnetic_atom": 0}]}, "structure": {"cell": {"a": 9.786, "b": 5.656, "c": 11.772, "beta": 106.09}, "sites": [["Ta", "8f", 0.1147, 0.0881, 0.0957], ["Ta", "8f", 0.221, 0.0825, 0.4043], ["V", "8f", 0.0512, 0.4193, 0.9095], ["C", "4c", 0.25, 0.25, 0], ["C", "8f", 0.0822, 0.2523, 0.5], ["S", "4e", 0, 0.9046, 0.25], ["S", "8f", 0.16, 0.4233, 0.25]], "relaxed_in": "r²SCAN", "starting_structure": "a calculated one from the Open Quantum Materials Database"}, "ground_state": {"method": "r²SCAN", "program": "dft", "energy_above_hull_meV_per_atom": 147}, "notes_on_the_results": {"notes": ["By their coarse meshes of k-points, the list's energies can be several meV off.", "Spins are opposed in all of the V–V pairs at 2.75 Å and in none at 3.61 Å. The spins form (001) layers 2.0 to 3.6 Å apart, two up and two down.", "This is the lowest state found from 12 collinear starts. The list's distances and energies, per V, are from rougher runs with fewer k-points, on the structure relaxed from parallel spins. With the two compared states relaxed and with the full k-points, this state lies 30 meV per V below parallel spins. The list leaves out further states, from +6.8 up."]}}